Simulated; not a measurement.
{"formula": "BiMg2VO6", "space_group": "Cmcm", "property": "Seebeck coefficient against doping and temperature", "of": {"carriers": "electrons"}, "method": {"name": "Boltzmann equation at a constant relaxation time, on r²SCAN's bands with spin–orbit coupling", "program": "The DFT code and BoltzTraP2 26.3.1"}, "notes": ["BoltzTraP2 interpolated the bands from 110 k-points that symmetry leaves distinct, and misses further points near the edges by about 1 meV.", "Each mass is that of one parabolic band with as many electrons and the same conductivity or Seebeck coefficient.", "While one sign of carrier conducts, the coefficient depends on how the relaxation time changes with energy, and not on its length. The second set of values has scattering in proportion to the density of states, which in doped crystals missed measurements by more, nearly always falling short, and sometimes had the wrong sign.", "The highest power factor is sought among the dopings of 10¹⁷ to 10²¹ per cm³ that give the coefficient the carriers' own sign, and leave the Fermi level within 0.5 eV of the gap.", "Doping only moves the Fermi level in the static crystal's bands, which is crude at 10²¹ per cm³. Phonon drag and polarons are left out, and whether the crystal can be so doped or so heated isn't calculated.", "The remaining notes are on the crystal's structure and ground state.", "With spin–orbit coupling a gap in r²SCAN is usually too narrow, so it needn't be nearer the real one than the gap without."], "caution": "Some of these results are doubtful; see the notes after them.", "values": {"net_doping_per_cm3": [1e+18, 1e+19, 1e+20, 1e+21], "seebeck_coefficient_microvolt_per_K": {"300 K": [-600, -402, -205, -43], "600 K": [-661, -463, -265, -75], "900 K": [-693, -495, -296, -100]}, "seebeck_coefficient_with_scattering_by_density_of_states_microvolt_per_K": {"300 K": [-582, -384, -189, -35], "600 K": [-644, -445, -248, -63], "900 K": [-676, -478, -279, -83]}, "seebeck_coefficient_by_axis_microvolt_per_K": {"a": {"300 K": [-592, -393, -195, -22], "600 K": [-643, -444, -246, -50], "900 K": [-673, -474, -275, -79]}, "b": {"300 K": [-625, -427, -238, -67], "600 K": [-701, -503, -304, -87], "900 K": [-721, -522, -323, -110]}, "c": {"300 K": [-603, -404, -208, -48], "600 K": [-667, -468, -271, -81], "900 K": [-699, -500, -302, -105]}}, "conductivity_over_relaxation_time_1e18_per_ohm_m_s": {"300 K": [0.024, 0.24, 2.3, 19], "600 K": [0.021, 0.21, 2.1, 17], "900 K": [0.018, 0.18, 1.8, 15]}, "conductivity_over_relaxation_time_by_axis_1e18_per_ohm_m_s": {"a": {"300 K": [0.02, 0.2, 1.9, 12], "600 K": [0.016, 0.16, 1.6, 10], "900 K": [0.013, 0.13, 1.2, 8.6]}, "b": {"300 K": [0.00088, 0.0088, 0.089, 1.5], "600 K": [0.0011, 0.011, 0.11, 1.3], "900 K": [0.0011, 0.011, 0.11, 1.1]}, "c": {"300 K": [0.05, 0.5, 4.9, 43], "600 K": [0.046, 0.46, 4.5, 40], "900 K": [0.041, 0.41, 4.1, 35]}}, "fermi_level_above_the_conduction_band_bottom_eV": {"300 K": [-0.12, -0.06, 0.0, 0.15], "600 K": [-0.29, -0.17, -0.05, 0.14], "900 K": [-0.48, -0.3, -0.12, 0.12]}, "conductivity_mass_in_electron_masses": {"300 K": [1.2, 1.2, 1.2, 1.5], "600 K": [1.3, 1.3, 1.4, 1.6], "900 K": [1.5, 1.5, 1.6, 1.9]}, "seebeck_mass_in_electron_masses": {"300 K": [2.3, 2.3, 2.2, 1.4], "600 K": [1.8, 1.8, 1.8, 1.3], "900 K": [1.6, 1.6, 1.5, 1.2]}, "highest_power_factor_over_relaxation_time_1e10_W_per_m_K2_s": {"300 K": 10, "600 K": 18, "900 K": 21}, "doping_at_that_power_factor_per_cm3": {"300 K": 2e+20, "600 K": 3e+20, "900 K": 4e+20}, "seebeck_coefficient_at_that_power_factor_microvolt_per_K": {"300 K": -170, "600 K": -177, "900 K": -184}, "gap_of_these_bands_eV": 3.42}, "structure": {"cell": {"a": 7.909, "b": 12.312, "c": 5.448}, "sites": [["Bi", "4c", 0, 0.0921, 0.25], ["Mg", "8g", 0.1918, 0.4114, 0.25], ["V", "4c", 0, 0.6981, 0.25], ["O", "8e", 0.1693, 0, 0], ["O", "8f", 0, 0.3838, 0.0084], ["O", "8g", 0.1744, 0.7761, 0.25]], "relaxed_in": "r²SCAN", "starting_structure": "a calculated one from the Materials Project"}, "ground_state": {"method": "r²SCAN", "program": "dft", "energy_above_hull_meV_per_atom": 6, "magnetic_order": "none"}, "notes_on_the_results": {"notes": ["The bands have a gap of 3.42 eV, against a gap of 3.73 eV without spin–orbit coupling.", "Within 0.3 eV of their bottom, the conduction bands have minima at the zone-boundary point k = (0.5, 0.5, 0) (one valley). Here k is in the reciprocal axes of the conventional cell. Valleys with a barrier of under 15 meV between them count as one.", "The values without an axis are for grains of all orientations side by side. It can conduct under 5% as well along b as it does at best, so the coefficient there is of little use.", "The remaining notes are on the crystal's structure and ground state.", "Without spin–orbit coupling, a wide gap in r²SCAN of an oxide of Bi is typically within about 10% of the measured edge of absorption."], "on_the_method": {"known_error": "In our only tests with gaps over 1 eV in r²SCAN, on three oxides and TiCoSb, whose gaps reach 2.2 eV, it fell short of all 14 measured coefficients, typically by a third."}}, "run_times": {"this_property": ["r²SCAN+SOC single point with band energies, 2 runs (20 atoms, 48 k-points): 26 s (bands at 36 k-points) and 69 s (bands at 98 k-points) on 16 vCPUs.", "BoltzTraP2, band interpolation and Boltzmann transport (20 atoms, 17 bands, 110 irreducible k-points): 5 s on 4 vCPUs (Intel Xeon).", "BoltzTraP2, band interpolation and search for valleys (20 atoms, 17 bands, 110 irreducible k-points): 2 s on 4 vCPUs (Intel Xeon).", "Together these used 26 vCPU-minutes."]}}